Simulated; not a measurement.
{"formula": "V3Pd", "space_group": "Pm-3n", "property": "surface energy and work function", "of": {"face": "(1 0 0)", "termination": "half a plane of V, with V2Pd at 1.20 Å beneath it as cut"}, "method": {"name": "r²SCAN on a slab", "program": "dft", "known_error": "In our r²SCAN tests on four faces of Fe and Ni, work functions were 0.25 to 1.0 eV too low, and Fe's mean surface energy matched measurement; other magnets' are untested."}, "notes": ["The slab was started in the crystal's magnetic order, and no other was tried at the face.", "The surface stress is rough: in our test on one face of a metal, it went from 0.8 to 1.9 N/m with the mesh and the thickness.", "The moments are sizes, for each element's outermost atoms, however deep those lie. Each is within a sphere whose radius is about 0.4 of its atom's shortest bond, so a change in that bond at the face changes the value by that alone.", "The cut leaves half of one plane on each side, and a face that ends in a whole plane can have very different values.", "The cut breaks 39.1 V–V (2.40 to 2.95 Å) and 26.1 V–Pd (2.68 Å) bonds per nm², for the two new faces together.", "The slab is bare and stoichiometric. A learned potential (PET-OMat) chose its cut and starting positions, from which r²SCAN relaxed it. A reconstruction may have been missed, and no other thickness was tried.", "The remaining notes are on the crystal's structure and ground state.", "r²SCAN can give a metal moments that are too large, or that the real one lacks, and can choose the wrong order."], "caution": "Some of these results are doubtful; see the notes after them.", "values": {"surface_energy_J_per_m2": 2.7, "work_function_eV": 4.31, "tensile_surface_stress_averaged_over_directions_N_per_m": 1.5, "outer_atoms_move_out_from_slab_middle_A": {"V": -0.23}, "moment_within_spheres_of_topmost_atoms_μB": {"V": 0.0}, "their_moment_within_spheres_in_the_crystal_μB": {"V": 0.0}}, "structure": {"cell": {"a": 4.799}, "sites": [["V", "6c", 0.25, 0, 0.5], ["Pd", "2a", 0, 0, 0]], "relaxed_in": "r²SCAN", "starting_structure": "a measured one from the Crystallography Open Database", "slab": {"atoms": 48, "thickness_A": 14.4, "surface_cell": {"a": 6.78, "b": 6.79, "gamma": 90.0}}}, "ground_state": {"method": "r²SCAN", "program": "dft", "energy_above_hull_meV_per_atom": 4, "magnetic_order": "antiferromagnetic"}, "notes_on_the_results": {"notes": ["Another cut of this face, which the learned potential puts about as low or lower, wasn't calculated to the end or failed a check.", "The remaining notes are on the crystal's structure and ground state.", "Learned potentials relaxed some other structures of this formula and put them higher, and DFT didn't calculate them, so one may still be lower."]}, "run_times": {"this_property": ["The learned potential PET-OMat, first guess at the structure, which DFT may not use (8 atoms): 9 s on 4 vCPUs (Intel Xeon).", "The learned potential PET-OMat, screening and relaxations of candidate slabs, 3 runs (at most 96 atoms): from 48 s (1 face) to 82 s (8 faces) on 16 vCPUs, summing to 3.3 min.", "r²SCAN relaxation in a fixed cell, with its SCF unconverged, 7 runs (spin-polarised, cell with vacuum): from 21 min (32 atoms, 36 k-points) to 4.5 h (64 atoms, 24 k-points) on 16 vCPUs, summing to 15 h.", "r²SCAN relaxation in a fixed cell, 3 runs (spin-polarised, cell with vacuum): from 89 min (24 atoms, 64 k-points, 9 steps) to 2.0 h (32 atoms, 48 k-points, 7 steps) on 32 vCPUs (AMD EPYC), summing to 5.4 h.", "r²SCAN relaxation in a fixed cell, 2 runs (spin-polarised, cell with vacuum): 79 min (32 atoms, 48 k-points, 6 steps) and 2.4 h (48 atoms, 36 k-points, 8 steps) on 16 vCPUs.", "r²SCAN single point, 8 runs (spin-polarised): from 1.8 min (8 atoms, 2,016 k-points) to 65 min (48 atoms, 64 k-points, cell with vacuum) on 16 vCPUs, summing to 2.4 h.", "r²SCAN single point (32 atoms, 96 k-points, spin-polarised, cell with vacuum): 50 min on 32 vCPUs (Intel Xeon).", "r²SCAN relaxation in a fixed cell, out of memory, 2 runs (spin-polarised, cell with vacuum): 4 s (64 atoms, 24 k-points) and 6 s (48 atoms, 32 k-points) on 32 vCPUs (AMD EPYC).", "Together these used 532 vCPU-hours.", "These runs were for 7 cuts of its faces together."]}}